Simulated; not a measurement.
{"formula": "RhAl7", "space_group": "Fm-3m", "property": "relaxed structure and formation energy", "method": {"name": "r²SCAN", "program": "dft", "known_error": "On alloys and other crystals with few anions or none in our tests, it missed measured formation enthalpies by 0.05 eV per atom and volumes by 1.5% on average. Its competing phases and elements may have used any of our builds. Put on one zero, their energies agreed within 0.13 meV per atom in nine of ten, but about one magnetic run in fifty ended in another state."}, "notes": ["A learned potential took the relaxation's first steps, and DFT finished it. No distortion of lower symmetry was looked for, except any that an order of spins or orbitals brings, so the crystal may be unstable against one.", "The hull is built from a list of measured and predicted phases of these elements, in the same method. Most of those were relaxed by a learned potential and then loosely by DFT, which in a few left the potential's cell as it was.", "In our tests the cohesive energies of 22 transition metals missed by 0.4 eV per atom on average, and a compound carries its elements' errors in proportion.", "The states at the Fermi level are averaged over about 0.1 eV.", "A label such as Al1 counts that element's sites, in the structure's order.", "The formation energy is relative to fcc Rh and fcc Al.", "Our list of phases has no other structure of this formula, so none was compared."], "structure": {"cell": {"a": 7.841}, "sites": [["Rh", "4a", 0, 0, 0], ["Al", "4b", 0.5, 0.5, 0.5], ["Al", "24d", 0, 0.25, 0.25]], "relaxed_in": "r²SCAN", "before_relaxation": {"source": "a calculated one from the Alexandria database", "space_group": "Fm-3m", "cell": {"a": 7.913}, "sites": [["Rh", "4a", 0, 0, 0], ["Al", "4b", 0.5, 0.5, 0.5], ["Al", "24d", 0, 0.25, 0.25]]}}, "values": {"formation_energy_eV_per_atom": -0.251, "energy_above_hull_meV_per_atom": 104, "cohesive_energy_eV_per_atom": 4.07, "band_gap_eV": 0.0, "states_at_fermi_level_per_eV_per_atom": 0.38, "unenhanced_sommerfeld_coefficient_mJ_per_K2_per_mol_of_atoms": 0.89, "density_g_per_cm3": 4.02, "volume_Å3_per_atom": 15.06, "magnetic_order": "none", "dimensions_of_bonding": 3, "is_polar": false, "nearest_neighbours_Å": {"Al–Al": 2.77, "Rh–Al": 2.77}, "neighbours": {"Rh": "12 Al at 2.77 Å [cuboctahedron]", "Al1": "12 Al at 2.77 Å [cuboctahedron]", "Al2": "2 Rh at 2.77 Å and 10 Al at 2.77 Å [cuboctahedron]"}, "lowest_mixture_of_other_formulas": [{"formula": "Rh2Al9", "space_group": "P2_1/c", "share_of_atoms": 0.688, "formation_energy_eV_per_atom": -0.517, "structure_is_from": "the Materials Project"}, {"formula": "Al", "share_of_atoms": 0.312}], "energy_above_that_mixture_meV_per_atom": 104}, "notes_on_the_results": {"notes": ["No lower state came from starting with parallel or opposed spins."]}, "run_times": {"relaxation_and_ground_state": ["The learned potential PET-MAD, first guess at the structure, which DFT may not use (8 atoms): 21 s on 4 vCPUs (AMD EPYC).", "r²SCAN single point, 9 runs: from 3 s (8 atoms, 8×8×8 k-mesh, light settings) to 21 s (16 atoms, 216 k-points, spin-polarised, light settings) on 4 vCPUs, summing to 67 s.", "r²SCAN relaxation (8 atoms, 7×7×7 k-mesh, 5 steps): 7 s on 4 vCPUs (Intel Xeon 6975P-C).", "r²SCAN single point with band energies (8 atoms, 7×7×7 k-mesh, bands at 72 k-points): 9 s on 4 vCPUs (Intel Xeon Platinum 8488C).", "Together these used 6.9 vCPU-minutes."]}}